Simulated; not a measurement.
{"formula": "Fe3Ge", "space_group": "Pm-3m", "property": "phonon spectrum", "method": {"name": "harmonic phonons by finite displacements in r²SCAN", "program": "The DFT code for the forces and phonopy 4.13 for the interpolation, with our own scripts for the force constants and sums", "known_error": "In our tests on crystals that r²SCAN makes magnetic metals, the highest optical frequency at Γ, without any longitudinal shift, was typically 4% from the measured one and at worst 19% (12 crystals), but it gave a stable ferromagnet (hcp Co) a large imaginary mode in two programs."}, "notes": ["The force constants are from frozen waves at 4 distinct wavevectors, on a superlattice that is at least 7 Å across.", "The electrons are smeared by 0.15 eV, which weakens any anomaly that comes from the Fermi surface.", "On a superlattice under 10 Å across the displacements may be off by 5% or more, since it has few of the long waves on which they rest.", "The sums over the modes are given whether or not the crystal survives to each temperature, and leave out anharmonicity, thermal expansion, the electrons' part and the spins' part.", "The k-points can move a metal's low modes far: in our tests a denser mesh raised one by half in one metal, and made a large imaginary one real in another.", "An instability that the Fermi surface causes between the calculated wavevectors could be missed, as could a weak one to a uniform strain.", "The Debye temperature is that of a Debye spectrum with the same mean frequency, and can lie far from the usual one, which rests on the sound waves.", "The dispersion's lines are in the reciprocal axes of the conventional cell, and run from Γ up to the wave that doubles the primitive cell. A point with * is interpolated, which is least sure for the lowest branches, and can make a real mode imaginary. On a superlattice under 10 Å across, a low mode with * can be off by half or more, as one was in our test of HfVGe.", "The remaining notes are on the crystal's structure and ground state.", "r²SCAN can give a metal moments that are too large, or that the real one lacks, and can choose the wrong order."], "caution": "The crystal's structure or ground state is in some doubt; see the notes after the results.", "structure": {"cell": {"a": 3.663}, "sites": [["Fe", "3c", 0, 0.5, 0.5], ["Ge", "1a", 0, 0, 0]], "relaxed_in": "r²SCAN", "starting_structure": "a calculated one from the Materials Project"}, "values": {"has_imaginary_modes": false, "highest_frequency_cm-1": 309, "optical_frequencies_at_gamma_cm-1": [195, 195, 195, 226, 226, 226, 300, 300, 300], "frequencies_at_zone_boundary_cm-1": {"M": [118, 140, 140, 150, 182, 201, 221, 221, 249, 259, 259, 272], "R": [131, 131, 142, 142, 142, 170, 170, 170, 286, 309, 309, 309], "X": [148, 148, 156, 156, 177, 196, 202, 225, 250, 250, 257, 257]}, "dispersion_cm-1": {"(ζ, 0, 0)": {"ζ = 0": [0, 0, 0, 195, 195, 195, 226, 226, 226, 300, 300, 300], "ζ = 1/8*": [44, 44, 54, 195, 195, 195, 223, 226, 226, 294, 296, 296], "ζ = 1/4*": [85, 85, 106, 189, 189, 194, 214, 229, 229, 275, 285, 285], "ζ = 3/8*": [121, 121, 153, 175, 175, 193, 205, 238, 238, 247, 270, 270], "ζ = 1/2": [148, 148, 156, 156, 177, 196, 202, 225, 250, 250, 257, 257]}, "(ζ, ζ, 0)": {"ζ = 0": [0, 0, 0, 195, 195, 195, 226, 226, 226, 300, 300, 300], "ζ = 1/8*": [36, 61, 91, 191, 195, 196, 218, 226, 228, 289, 292, 292], "ζ = 1/4*": [72, 116, 168, 175, 184, 193, 197, 224, 242, 269, 272, 276], "ζ = 3/8*": [104, 149, 154, 161, 168, 194, 222, 227, 244, 256, 260, 271], "ζ = 1/2": [118, 140, 140, 150, 182, 201, 221, 221, 249, 259, 259, 272]}, "(ζ, ζ, ζ)": {"ζ = 0": [0, 0, 0, 195, 195, 195, 226, 226, 226, 300, 300, 300], "ζ = 1/8*": [55, 55, 116, 189, 189, 200, 214, 227, 227, 287, 287, 289], "ζ = 1/4*": [103, 103, 168, 168, 189, 190, 213, 213, 217, 278, 280, 280], "ζ = 3/8*": [132, 132, 146, 146, 161, 173, 180, 180, 273, 293, 298, 298], "ζ = 1/2": [131, 131, 142, 142, 142, 170, 170, 170, 286, 309, 309, 309]}}, "density_of_states": {"bin_width_cm-1": 20, "percent_of_modes": [0, 0, 1, 1, 2, 4, 6, 12, 14, 14, 7, 11, 6, 15, 7, 1]}, "mean_frequency_cm-1": 200, "mean_frequency_by_element_cm-1": {"Fe": 206, "Ge": 182}, "debye_temperature_of_the_mean_frequency_K": 384, "widest_gap_cm-1": 0, "zero_point_energy_meV_per_atom": 37.2, "vibrational_free_energy_meV_per_atom": {"50 K": 37, "100 K": 35, "200 K": 21, "298 K": -3, "600 K": -120, "1000 K": -334}, "vibrational_entropy_J_per_K_mol_atoms": {"50 K": 1.4, "100 K": 7.2, "200 K": 19.3, "298 K": 28.1, "600 K": 44.8, "1000 K": 57.4}, "isochoric_heat_capacity_J_per_K_mol_atoms": {"50 K": 4.0, "100 K": 13.3, "200 K": 20.9, "298 K": 23.0, "600 K": 24.4, "1000 K": 24.8}, "isochoric_specific_heat_at_298_K_J_per_g_K": 0.383, "mean_on_site_force_constant_N_per_m": {"Fe": 151, "Ge": 155}, "rms_displacement_along_one_axis_at_298_K_Å": {"Fe": 0.07, "Ge": 0.068}, "rms_displacement_along_one_axis_at_0_K_Å": {"Fe": 0.041, "Ge": 0.038}}, "ground_state": {"method": "r²SCAN", "program": "dft", "energy_above_hull_meV_per_atom": 0, "magnetic_order": "ferromagnetic"}, "notes_on_the_results": {"notes": ["The zone's boundary is listed only where a wave doubles the cell. The softest mode there has 100% of its kinetic energy on Fe. Fe moves furthest.", "The spectrum has no gap wider than 6 cm⁻¹.", "The forces are those of its calculated ferromagnetic order at 0 K.", "The remaining notes are on the crystal's structure and ground state.", "Only estimates put some other structures of this formula higher, so one may still be lower. They rest partly on a stored DFT result in the DFT code's r²SCAN, and partly on a structure that a learned potential relaxed, and DFT didn't."]}, "run_times": {"this_property": ["r²SCAN single point (4 atoms, 3,456 k-points, spin-polarised): 20 s on 4 vCPUs (AMD EPYC).", "r²SCAN single point, 6 runs (spin-polarised): from 88 s (4 atoms, 3,456 k-points) to 9.0 min (8 atoms, 1,728 k-points) on 16 vCPUs, summing to 28 min.", "phonopy, phonon spectrum and thermal properties from given force constants (4 atoms): 1 s on 4 vCPUs (AMD EPYC).", "phonopy, phonon density of states from given force constants (4 atoms): 1 s on 4 vCPUs (AMD EPYC).", "phonopy, phonon dispersion from given force constants (4 atoms): 2 s on 4 vCPUs (AMD EPYC).", "Together these used 7.4 vCPU-hours."]}}